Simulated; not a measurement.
{"formula": "CrPd6Al", "space_group": "Cmmm", "property": "magnetic moments under pressure", "method": {"name": "r²SCAN, from cells of slightly less and more volume with the shape and atoms relaxed, at 0 K", "program": "dft", "known_error": "In our tests of r²SCAN on three strongly magnetic metals, the net moment's fall with pressure was within 12% of the measured one in two of them, but three times too small in YFe₂, and in 29 crystals whose d ln m/d ln V was 1 or more, another meta-GGA found no magnetic order in half, and typically differed by a factor of two in the rest."}, "notes": ["The remaining notes are on the crystal's structure and ground state.", "r²SCAN puts the magnetic metals Cr, Fe and Co too low in energy beside many of their compounds, so one that has been made can seem unstable, most of all where that element is among its competing phases.", "r²SCAN can give a metal moments that are too large, or that the real one lacks, and can choose the wrong order."], "structure": {"cell": {"a": 7.443, "b": 7.92, "c": 3.978}, "sites": [["Cr", "2a", 0, 0, 0], ["Pd", "4e", 0.25, 0.25, 0], ["Pd", "4h", 0.2876, 0, 0.5], ["Pd", "4j", 0, 0.2182, 0.5], ["Al", "2b", 0.5, 0, 0]], "relaxed_in": "r²SCAN", "starting_structure": "a calculated one from the Alexandria database"}, "values": {"log_moment_slope_with_log_volume": 0.62, "hydrostatic_bulk_modulus_GPa": 171}, "ground_state": {"method": "r²SCAN", "program": "dft", "energy_above_hull_meV_per_atom": 28, "magnetic_order": "antiferromagnetic"}, "notes_on_the_results": {"notes": ["With 2% less and more volume (steps of 0.02 in ln V), and the shape and atoms relaxed, in the same magnetic order, the pressure changes by +3.60 and −3.24 GPa, which is a bulk modulus of 171 GPa. Each 1% of volume changes a by 0.29%, b by 0.38% and c by 0.33%.", "The integral of the spin density's size, which is 0.50 μB per atom, changes by −1.25% when squeezed and by +1.24% when stretched, so d ln m/d ln V is 0.62."]}, "run_times": {"this_property": ["r²SCAN relaxation in a fixed cell, 8 runs (16 atoms, 392 k-points, spin-polarised): from 45 s (3 steps) to 98 s (2 steps) on 16 vCPUs (Intel Xeon), summing to 9.1 min."]}}